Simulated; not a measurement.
{"formula": "Yb4Mg4Fe3H22", "space_group": "P-43m", "property": "phonon spectrum", "method": {"name": "harmonic phonons by finite displacements in r²SCAN", "program": "Our DFT code for the forces and phonopy 4.13 for the interpolation, with our own scripts for the force constants and sums", "known_error": "In our tests of r²SCAN, 11 of 136 crystals with a measured structure had an imaginary mode, and in 7 crystals whose lowest mode was at 20i to 73i cm⁻¹, VASP's lay within 9 cm⁻¹ of it."}, "notes": ["The force constants are from frozen waves at 4 distinct wavevectors, on a superlattice that is at least 13 Å across. The softest waves were calculated again with more k-points.", "The electrons are smeared by 0.15 eV, which weakens any anomaly that comes from the Fermi surface.", "The zone's boundary is listed only where a wave doubles the cell.", "In a metal an imaginary mode can depend on the functional: in our test on a compound without moments, one of about 70i cm⁻¹ in r²SCAN was a real 75 in PBEsol.", "The k-points can move a metal's low modes far: in our tests a denser mesh raised one by half in one metal, and made a large imaginary one real in another.", "The dispersion's lines are in the reciprocal axes of the conventional cell, and run from Γ up to the wave that doubles the primitive cell. A point with * is interpolated, which is least sure for the lowest branches, and can make a real mode imaginary. Only the lowest and the highest modes are listed, and … stands for the rest.", "A negative frequency is an imaginary one.", "The values leave out spin–orbit coupling.", "The remaining notes are on the crystal's structure and ground state.", "r²SCAN binds trivalent Yb too weakly, by about 0.6 eV for each Yb atom beyond its usual error, and divalent YbCl₂ by 0.4, in our tests against measurement."], "caution": "Some of these results are doubtful; see the notes after them.", "structure": {"cell": {"a": 6.573}, "sites": [["Yb", "4e", 0.2078, 0.2078, 0.2078], ["Mg", "4e", 0.712, 0.712, 0.712], ["Fe", "3c", 0, 0.5, 0.5], ["H", "4e", 0.8745, 0.8745, 0.8745], ["H", "6g", 0.2382, 0.5, 0.5], ["H", "12h", 0.2597, 0.5, 0]], "relaxed_in": "r²SCAN", "starting_structure": "a calculated one from the Materials Project"}, "values": {"has_imaginary_modes": true, "most_imaginary_frequency_cm-1": -60, "most_imaginary_at": "Γ", "highest_frequency_cm-1": 1888, "optical_frequencies_at_gamma_cm-1": [-60, -60, -60, 87, 87, 87, 88, 88, 88, 92, 92, 101, 144, 144, 144, 195, 195, 195, 214, 214, 214, 230, 230, 230, 266, 266, 285, 285, 285, 311, 320, 320, 320, 476, 476, 476, 529, 529, 529, 738, 738, 738, 776, 776, 776, 824, 824, 824, 833, 833, 833, 887, 887, 887, 895, 895, 895, 950, 950, 959, 959, 959, 975, 975, 975, 1035, 1035, 1035, 1210, 1210, 1210, 1237, 1237, 1237, 1299, 1299, 1299, 1392, 1659, 1659, 1659, 1667, 1667, 1667, 1698, 1698, 1717, 1737, 1737, 1737, 1784, 1789, 1789, 1809, 1809, 1888], "frequencies_at_zone_boundary_cm-1": {"X": [-53, 62, 62, 67, 67, 86, 88, 90, 90, 92, 92, 95, 97, 128, 128, 148, 148, 166, 193, 193, 202, 203, 206, 206, 220, 220, 254, 257, 263, 275, 275, 284, 308, 322, 369, 369, 424, 424, 477, 528, 530, 530, 739, 754, 754, 760, 760, 781, 813, 813, 831, 832, 846, 846, 886, 886, 888, 898, 898, 902, 946, 947, 959, 965, 965, 968, 968, 980, 1035, 1036, 1036, 1210, 1213, 1213, 1233, 1233, 1238, 1299, 1299, 1299, 1392, 1636, 1638, 1662, 1662, 1664, 1664, 1702, 1715, 1736, 1736, 1744, 1749, 1762, 1785, 1797, 1800, 1830, 1876], "M": [74, 78, 78, 82, 82, 83, 84, 87, 94, 99, 99, 101, 102, 131, 131, 158, 158, 171, 178, 195, 198, 198, 200, 221, 222, 231, 231, 233, 268, 278, 279, 279, 305, 373, 373, 382, 412, 426, 426, 512, 532, 543, 745, 753, 753, 762, 762, 769, 794, 835, 835, 841, 841, 849, 878, 888, 896, 900, 900, 909, 943, 945, 964, 964, 968, 968, 968, 976, 1031, 1037, 1040, 1213, 1213, 1213, 1234, 1235, 1235, 1300, 1300, 1301, 1393, 1597, 1638, 1638, 1662, 1662, 1693, 1729, 1729, 1734, 1741, 1741, 1754, 1763, 1779, 1779, 1829, 1829, 1858], "R": [79, 79, 79, 80, 80, 80, 86, 86, 87, 87, 87, 106, 106, 106, 108, 169, 169, 183, 183, 183, 186, 186, 186, 230, 230, 239, 239, 239, 258, 283, 283, 283, 303, 387, 387, 387, 416, 416, 416, 497, 545, 545, 735, 735, 735, 774, 774, 774, 814, 814, 838, 838, 838, 864, 866, 900, 900, 900, 901, 901, 953, 953, 957, 957, 957, 974, 974, 974, 1032, 1032, 1044, 1213, 1213, 1213, 1236, 1236, 1236, 1301, 1301, 1301, 1394, 1597, 1597, 1597, 1692, 1692, 1729, 1729, 1729, 1732, 1732, 1732, 1762, 1762, 1762, 1823, 1828, 1828, 1828]}, "dispersion_cm-1": {"(ζ, 0, 0)": {"ζ = 0": [-60, -60, -60, 0, 0, 0, 87, 87, 87, 88, 88, 88, 92, 92, 101, 144, 144, 144, 195, 195, 195, 214, 214, 214, 230, 230, 230, 266, 266, 285, 285, 285, 311, 320, 320, 320, 476, 476, 476, "…", 1737, 1737, 1737, 1784, 1789, 1789, 1809, 1809, 1888], "ζ = 1/4*": [-56, 36, 36, 58, 63, 63, 84, 84, 88, 88, 91, 94, 98, 98, 100, 146, 146, 154, 193, 193, 199, "…", 1788, 1796, 1805, 1817, 1883], "ζ = 1/2": [-53, 62, 62, 67, 67, 86, 89, 90, 90, 92, 92, 95, 97, 128, 128, 148, 148, 166, 193, 193, 202, "…", 1785, 1797, 1800, 1830, 1876]}, "(ζ, ζ, 0)": {"ζ = 0": [-60, -60, -60, 0, 0, 0, 87, 87, 87, 88, 88, 88, 92, 92, 101, 144, 144, 144, 195, 195, 195, 214, 214, 214, 230, 230, 230, 266, 266, 285, 285, 285, 311, 320, 320, 320, 476, 476, 476, "…", 1737, 1737, 1737, 1784, 1789, 1789, 1809, 1809, 1888], "ζ = 1/4*": [40, 50, 53, 71, 80, 80, 84, 86, 87, 91, 93, 94, 100, 105, 113, "…", 1790, 1791, 1811, 1819, 1877], "ζ = 1/2": [74, 78, 78, 82, 82, 83, 84, 87, 94, 99, 99, 101, 102, 131, 131, 158, 158, 171, 178, 195, "…", 1754, 1763, 1779, 1779, 1829, 1829, 1858]}, "(ζ, ζ, ζ)": {"ζ = 0": [-60, -60, -60, 0, 0, 0, 87, 87, 87, 88, 88, 88, 92, 92, 101, 144, 144, 144, 195, 195, 195, 214, 214, 214, 230, 230, 230, 266, 266, 285, 285, 285, 311, 320, 320, 320, 476, 476, 476, "…", 1737, 1737, 1737, 1784, 1789, 1789, 1809, 1809, 1888], "ζ = 1/4*": [59, 59, 59, 80, 83, 83, 87, 87, 90, 91, 95, 95, 103, 113, 113, 153, 153, 173, 187, 193, 193, 199, 199, "…", 1760, 1773, 1786, 1786, 1818, 1818, 1871], "ζ = 1/2": [79, 79, 79, 80, 80, 80, 86, 86, 87, 87, 87, 106, 106, 106, 108, 169, 169, 183, 183, 183, 186, 186, 186, 230, 230, 239, 239, 239, 258, 283, 283, 283, 303, 387, 387, 387, "…", 1729, 1729, 1729, 1732, 1732, 1732, 1762, 1762, 1762, 1823, 1828, 1828, 1828]}}, "density_of_states": {"bin_width_cm-1": 100, "percent_of_modes": [12, 10, 10, 4, 3, 3, 0, 6, 10, 10, 3, 0, 8, 2, 0, 0, 6, 9, 3], "percent_imaginary": 0.2}, "mean_frequency_cm-1": null, "zero_point_energy_meV_per_atom": null, "vibrational_entropy_J_per_K_mol_atoms": null, "isochoric_heat_capacity_J_per_K_mol_atoms": null}, "ground_state": {"method": "r²SCAN", "program": "our DFT code", "energy_above_hull_meV_per_atom": 0, "magnetic_order": "none"}, "notes_on_the_results": {"notes": ["There are imaginary modes at 2 of the 4 wavevectors that were calculated. The lowest calculated mode is 60i cm⁻¹ at Γ. It has 50% of its kinetic energy on H and 41% on Fe. H moves furthest. So the crystal, as calculated, would distort at 0 K, unless zero-point motion prevents it. Heat can make such a structure stable, which harmonic phonons can't show.", "The sums over the modes don't count as values, since they need every mode to be real. With every imaginary mode, which is 0.3% of all, taken as a real one of the same size, the sums over the zone give a mean frequency of 796 cm⁻¹, a zero-point energy of 148.0 meV per atom, and at 298 K an entropy of 13.4 and a heat capacity of 11.6 J/(K·mol of atoms). The lowest gap in the spectrum runs from 131 to 144 cm⁻¹.", "It's calculated as a metal, without LO–TO splitting, so if the real crystal has a gap, the top of each band of modes may be too low.", "The remaining notes are on the crystal's structure and ground state.", "r²SCAN puts ytterbium's filled 4f states too high, which often closes a gap. In that functional the crystal's electrons nearly fill whole bands, so the real one may well be a semiconductor.", "Spin–orbit coupling takes the ground state's density of states at the Fermi level from 0.16 to 2.80 per eV per atom. So large a change may come from a sharp peak, and is then unreliable."]}, "run_times": {"this_property": ["Our DFT code, r²SCAN single point (33 atoms, 128 k-points): 29 s on 4 vCPUs (AMD EPYC).", "Our DFT code, r²SCAN single point, 83 runs: from 18 s (33 atoms, 128 k-points) to 3.6 min (66 atoms, 216 k-points) on 16 vCPUs (AMD EPYC), summing to 1.8 h.", "phonopy, phonon spectrum and thermal properties from given force constants (33 atoms): 2 s on 4 vCPUs (AMD EPYC).", "phonopy, phonon density of states from given force constants (33 atoms): 2 s on 4 vCPUs (AMD EPYC).", "phonopy, phonon dispersion from given force constants (33 atoms): 1 s on 4 vCPUs (AMD EPYC).", "Together these used 29 vCPU-hours."]}}